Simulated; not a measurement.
{"formula": "Rb3AuPb4", "space_group": "Pmmn", "property": "spin–orbit splittings at the band edges", "method": {"name": "r²SCAN with spin–orbit coupling", "program": "dft", "known_error": "In our tests on 11 semiconductors with no atom heavier than tellurium, r²SCAN's split-off energies were typically 5% under the measured ones (in Carrier and Wei, arXiv:cond-mat/0403409), while its gaps are usually too narrow, and its spin splittings have had only one test against measurement (Sakano et al., arXiv:1205.3005)."}, "notes": ["The bands, and so the gap, were made self-consistent with spin–orbit coupling, with no atom moved.", "The crystal has an inversion, which with time reversal keeps every level twofold, so no band's spins are split.", "Coordinates of k are in the reciprocal axes of the conventional cell.", "The remaining notes are on the crystal's structure and ground state.", "Without spin–orbit coupling, the gap in r²SCAN of a compound of Pb, Bi or Po can be far wider than the real one, as it is in PbTe and Bi₂Te₃."], "caution": "The crystal's structure or ground state is in some doubt; see the notes after the results.", "structure": {"origin_choice": 2, "cell": {"a": 7.182, "b": 13.408, "c": 6.896}, "sites": [["Rb", "2a", 0.25, 0.25, 0.0528], ["Rb", "4e", 0.25, 0.0001, 0.6753], ["Au", "2b", 0.25, 0.75, 0.8159], ["Pb", "4e", 0.25, 0.6292, 0.1674], ["Pb", "4f", 0.5213, 0.25, 0.5351]], "relaxed_in": "r²SCAN", "starting_structure": "a calculated one from the Materials Project"}, "values": {"r²SCAN_gap_without_the_coupling_eV": 0.54, "r²SCAN_gap_with_the_coupling_eV": 0.58, "valence_top_at": "Γ", "conduction_bottom_at": "near k = (0.48, 0.5, 0)", "valence_spin_splitting_meV": 0, "valence_spin_splitting_coefficient_α_eV_Å": 0, "conduction_spin_splitting_meV": 0, "conduction_spin_splitting_coefficient_α_eV_Å": 0}, "ground_state": {"method": "r²SCAN", "program": "dft", "energy_above_hull_meV_per_atom": 0, "magnetic_order": "none"}, "notes_on_the_results": {"notes": ["Without the coupling, neither edge is a threefold level that lies clear of the other bands, so no split-off energy is given.", "The remaining notes are on the crystal's structure and ground state.", "The crystal's relaxation moved far from the starting structure."]}, "run_times": {"this_property": ["r²SCAN+SOC single point with band energies (16 atoms, 24 k-points, with a search for the band edges over many further k-points): 35 s on 16 vCPUs (AMD EPYC)."]}}